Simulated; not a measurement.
{"formula": "Ca3RhO6", "space_group": "R-3", "property": "effective masses", "method": {"name": "r²SCAN without spin–orbit coupling or phonons, as the bare bands' conductivity masses, averaged over each edge's carriers at 300 K", "program": "The DFT code and BoltzTraP2 26.3.1", "known_error": "We have no test on magnets or on bands as narrow as its electrons' and holes', whose masses depend strongly on the functional, and whose real carriers often hop as small polarons."}, "notes": ["A carrier's mass is the harmonic mean over directions.", "The distance to the next band is the least at one k-point, among the states within 0.1 eV of the edge.", "A density-of-states mass is that of one band with both spins which would hold as many carriers.", "The moments are held in their order, which a real crystal may have lost at 300 K. Another order, even of nearly the same energy, can halve or double a heavy mass.", "Coordinates of k are in the reciprocal axes of the conventional cell.", "The remaining notes are on the crystal's structure and ground state.", "r²SCAN can choose the wrong magnetic order, or give one to a crystal that really has none."], "caution": "Some of these results are doubtful; see the notes after them.", "values": {"electron_mass_mₑ": 6.1, "electron_masses_by_direction_mₑ": {"in the ab plane": 5.7, "along c": 6.9}, "electron_density_of_states_mass_mₑ": 6.1, "effective_density_of_conduction_states_at_300_K_per_cm3": 3.8e+20, "conduction_bottom_at": "zone-boundary point k = (0, 1, 0.5)", "distance_to_the_next_conduction_band_of_its_spin_eV": 0.02, "distance_to_the_conduction_bottom_of_the_other_spin_eV": 0.1, "hole_mass_mₑ": 6.8, "hole_masses_by_direction_mₑ": {"in the ab plane": 6.9, "along c": 6.7}, "hole_density_of_states_mass_mₑ": 12, "effective_density_of_valence_states_at_300_K_per_cm3": 1e+21, "valence_top_at": "zone-boundary point k = (0, 1, 0.5)", "distance_to_the_next_valence_band_of_its_spin_eV": 0.0, "distance_to_the_valence_top_of_the_other_spin_eV": 0.05}, "structure": {"cell": {"a": 9.345, "c": 10.866}, "sites": [["Ca", "18f", 0.0431, 0.2699, 0.2023], ["Rh", "3a", 0, 0, 0], ["Rh", "3b", 0, 0, 0.5], ["O", "18f", 0.0265, 0.1857, 0.4029], ["O", "18f", 0.0275, 0.1793, 0.896]], "relaxed_in": "r²SCAN", "starting_structure": "a calculated one from the Alexandria database"}, "ground_state": {"method": "r²SCAN", "program": "dft", "energy_above_hull_meV_per_atom": 35, "magnetic_order": "ferrimagnetic"}, "notes_on_the_results": {"notes": ["The gap of these bands, 0.78 eV, is well under HSE06's, 1.60, so their edges may be other states than the real ones, or have other shapes.", "The remaining notes are on the crystal's structure and ground state.", "Without a U, the gap in r²SCAN of a compound with moments on an open d shell can be several times too narrow.", "The ground state leaves out spin–orbit coupling, which is strong on Rh, and can change or remove the moments, and with them the order and any gap."]}, "run_times": {"this_property": ["r²SCAN single point with band energies, 6 runs (20 atoms, 128 k-points, spin-polarised): from 9 s (bands at 1 k-point) to 40 s (bands at 320 k-points) on 16 vCPUs (AMD EPYC), summing to 3.1 min.", "BoltzTraP2, band interpolation and Boltzmann transport (20 atoms, 20 bands, 534 irreducible k-points): 10 s on 4 vCPUs (AMD EPYC).", "Together these used 50 vCPU-minutes."]}}